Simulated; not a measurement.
{"formula": "RbTl2TiBr6", "space_group": "P-1", "property": "relaxed structure and formation energy", "method": {"name": "r²SCAN+U+rVV10 (U = 1.4 eV on Ti)", "program": "our DFT code", "known_error": "On oxides and halides with a U in our tests, it missed measured formation enthalpies by 0.03 eV per atom and volumes by 2% on average. Its competing phases and elements may have used any of our builds. Put on one zero, their energies agreed within 0.13 meV per atom in nine of ten, but about one magnetic run in fifty ended in another state."}, "notes": ["The values with spin–orbit coupling rest on a further run, with no atom moved and the spins started along c. All the others leave it out. In our tests on six compounds, our DFT code and VASP differed by 0.01 eV per atom on average in the coupling's effect on the formation energy.", "The hull is built from a list of measured and predicted phases of these elements, in the same method. Most of those were relaxed by a learned potential and then loosely by DFT, which in a few left the potential's cell as it was.", "The energies of the metals with a U, and of O₂, F₂ and Cl₂, each have a shift that is fitted to measured formation enthalpies.", "A label such as Br1 counts that element's sites, in the structure's order.", "The formation energy is relative to bcc Rb, hcp Tl, Ti's fitted energy and solid Br₂.", "Our list of phases has no other structure of this formula, so none was compared.", "In our tests on five chlorides and bromides, the gap in r²SCAN with a U was up to 1.5 eV too narrow.", "r²SCAN+U+rVV10 can choose the wrong magnetic order, or give one to a crystal that really has none.", "A U can give moments to a compound with one d electron that really has none, as it does the metal SrVO₃, and VO₂, whose ions really pair.", "With a U, an order of the d orbitals can distort a crystal far more than it really does."], "caution": "Some of these results are doubtful; see the notes after them.", "structure": {"cell": {"a": 7.42, "b": 7.523, "c": 7.559, "alpha": 67.63, "beta": 67.75, "gamma": 67.7}, "sites": [["Rb", "1a", 0, 0, 0], ["Tl", "2i", 0.2678, 0.2595, 0.2707], ["Ti", "1h", 0.5, 0.5, 0.5], ["Br", "2i", 0.1755, 0.3803, 0.6784], ["Br", "2i", 0.3122, 0.8234, 0.6201], ["Br", "2i", 0.3846, 0.6815, 0.1777]], "relaxed_in": "r²SCAN+U+rVV10 (U = 1.4 eV on Ti)", "before_relaxation": {"source": "a calculated one from the Alexandria database", "space_group": "R3", "cell": {"a": 8.047, "c": 20.531}, "sites": [["Rb", "3a", 0, 0, 0], ["Tl", "3a", 0, 0, 0.2031], ["Tl", "3a", 0, 0, 0.7134], ["Ti", "3a", 0, 0, 0.5082], ["Br", "9b", 0.0205, 0.7509, 0.5854], ["Br", "9b", 0.0848, 0.3811, 0.1046]]}}, "values": {"formation_energy_eV_per_atom": -1.334, "energy_above_hull_meV_per_atom": 41, "band_gap_eV": 1.51, "gap_is_direct": false, "least_direct_gap_eV": 1.73, "density_g_per_cm3": 4.88, "volume_Å3_per_atom": 34.72, "magnetic_order": "ferromagnetic", "kind_of_order_is_decided_in_this_method": false, "net_moment_μB_per_formula_unit": 1.0, "formation_energy_with_spin_orbit_eV_per_atom": -1.296, "band_gap_with_spin_orbit_eV": 1.5, "dimensions_of_bonding": 3, "is_polar": false, "nearest_neighbours_Å": {"Ti–Br": 2.59, "Tl–Br": 3.29, "Rb–Br": 3.3}, "neighbours": {"Rb": "6 Br (2 at 3.30 and 4 at 3.31 Å)", "Tl": "6 Br at 3.29 to 3.38 Å", "Ti": "6 Br (4 at 2.59 and 2 at 2.61 Å) [TiBr₆ octahedron]", "Br1": "1 Ti at 2.59 Å, 2 Tl at 3.29 and 3.37 Å and 1 Rb at 3.31 Å", "Br2": "1 Ti at 2.61 Å, 2 Tl at 3.30 and 3.33 Å and 1 Rb at 3.30 Å", "Br3": "1 Ti at 2.59 Å, 1 Rb at 3.31 Å and 2 Tl at 3.35 and 3.38 Å"}, "lowest_mixture_of_other_formulas": [{"formula": "Rb3Ti2Br9", "space_group": "Cmc2_1", "share_of_atoms": 0.467, "formation_energy_eV_per_atom": -1.718, "structure_is_by_analogy": true}, {"formula": "TlBr", "space_group": "Pm-3m", "share_of_atoms": 0.4, "formation_energy_eV_per_atom": -0.954, "structure_is_from": "the Materials Project"}, {"formula": "TiBr3", "space_group": "P-1", "share_of_atoms": 0.133, "formation_energy_eV_per_atom": -1.432, "structure_is_from": "the Materials Project"}], "energy_above_that_mixture_meV_per_atom": 41}, "notes_on_the_results": {"notes": ["DFT reaches this structure both by itself and after a learned potential has taken the relaxation's first steps. No distortion of lower symmetry was looked for, except any that an order of spins or orbitals brings, so the crystal may be unstable against one.", "Another state ties with parallel spins, which are shown by convention.", "The crystal's relaxation began in space group R3 with 10 atoms in the primitive cell, and didn't keep that symmetry.", "Through its 6 Br, Tl shares a face with 1 Ti, edges with 3 Tl, and corners with 3 Ti. Through its 6 Br, Ti shares faces with 2 Tl, and corners with 6 Tl. That count leaves out Rb.", "The magnetic order is undecided, since the lowest states are too close to rank with confidence. The spins lie 7.4 Å or more apart and hardly couple, so they would be paramagnetic at all but the lowest temperatures.", "The gap depends on the order: in r²SCAN+U+rVV10 and on the same k-points, another state, with opposed spins and no net moment, has a gap that is 0.21 eV wider.", "Occupations of the d shells' natural orbitals, out of 1 for each spin, with U = 1.4 eV on Ti: Ti, majority 0.99, 0.29, 0.25, 0.10 × 2 and minority 0.24, 0.23, 0.09, 0.08, 0.06.", "The electrons with a U may settle in several states, and this is the lowest that a search found in this cell. The orbitals with a U have less symmetry than the starting structure, and the atoms were free to follow.", "The band gap is indirect, from the zone-boundary point k = (0.5, 0.5, 0.5) to Γ. Both edges of the gap belong to the majority spin. The least direct gap within one spin lies at the zone-boundary point k = (0.5, 0.5, 0.5). Here k is in the reciprocal axes of the conventional cell."]}, "run_times": {"relaxation_and_ground_state": ["The learned potential PET-MAD, first guess at the structure, which DFT may not use (10 atoms): 15 s on 4 vCPUs (AMD EPYC).", "Our DFT code, r²SCAN+U+rVV10 single point, 2 runs (10 atoms, 3×3×3 k-mesh, spin-polarised): 82 to 91 s each on 4 vCPUs (Intel Xeon).", "Our DFT code, r²SCAN+U+rVV10 search for the lowest filling of the orbitals, 5 runs (10 atoms, spin-polarised, light settings): from 3.5 min (8 k-points) to 8.2 min (2×2×2 k-mesh) on 4 vCPUs (Intel Xeon), summing to 29 min.", "Our DFT code, r²SCAN+U+rVV10 single point, 18 runs (10 atoms): from 16 s (3×3×3 k-mesh, light settings) to 6.0 min (3×3×3 k-mesh, spin-polarised) on 4 vCPUs (Intel Xeon), summing to 23 min.", "Our DFT code, r²SCAN+U+rVV10 single point, 12 runs (spin-polarised, light settings): from 10 s (10 atoms, 4×4×4 k-mesh) to 78 s (20 atoms, 12 k-points) on 16 vCPUs, summing to 6.3 min.", "Our DFT code, r²SCAN+U+rVV10 relaxation, 11 runs (spin-polarised): from 22 s (10 atoms, 3×3×3 k-mesh, 2 steps) to 4.6 min (20 atoms, 12 k-points, 20 steps) on 16 vCPUs, summing to 17 min.", "Our DFT code, r²SCAN+U+rVV10 single point with band energies, 3 runs (10 atoms, spin-polarised): from 13 s (3×3×3 k-mesh, bands at 17 k-points) to 33 s (144 k-points, bands at 126 k-points) on 16 vCPUs (Intel Xeon), summing to 67 s.", "Our DFT code, r²SCAN+U+rVV10+SOC single point with band energies (10 atoms, 3×3×3 k-mesh, bands at 17 k-points): 37 s on 16 vCPUs (Intel Xeon).", "Together these used 10 vCPU-hours."]}}